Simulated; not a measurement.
{"formula": "FePd6Te", "space_group": "P4/mmm", "property": "electric field gradients and quadrupole couplings", "method": {"name": "r²SCAN", "program": "our DFT code", "known_error": "In our tests on 74 crystals, none a known magnet or with a U, 83 quadrupole couplings lay typically 10% from the measured ones, but small ones can be far off, and in four salts with nearly degenerate d orbitals Fe's Mössbauer splittings were mostly 1.6 to 3 times too large."}, "notes": ["The gradients are for atoms at rest. Vzz is the tensor's principal value of largest size. A coupling is the size of eQVzz/h, for the isotope's tabulated quadrupole moment Q (Stone, IAEA, INDC(NDS)-0833, 2021). A site's number counts its element's sites in the structure's order.", "Spin–orbit coupling is left out, which can move the gradients at and beside Te. In our tests it moved some heavy elements' by next to nothing, and Bi's in Bi₂Se₃ by over half.", "The gradients are those of the magnetic state, whose order, uneven filling of the orbitals or slight distortion can give a site a gradient or an asymmetry that the structure's symmetry forbids. Where it makes a site's atoms differ, the largest is given. An NQR line leaves out the hyperfine field of that order, which would split it.", "The remaining notes are on the crystal's structure and ground state.", "r²SCAN can give a metal moments that are too large, or that the real one lacks, and can choose the wrong order."], "caution": "Some of these results are doubtful; see the notes after them.", "structure": {"cell": {"a": 3.962, "c": 7.926}, "sites": [["Fe", "1a", 0, 0, 0], ["Pd", "1c", 0.5, 0.5, 0], ["Pd", "1d", 0.5, 0.5, 0.5], ["Pd", "4i", 0, 0.5, 0.2339], ["Te", "1b", 0, 0, 0.5]], "relaxed_in": "r²SCAN", "starting_structure": "a calculated one from the Alexandria database"}, "values": {"sites": {"Fe": {"Vzz_1e21_V_per_m2": -0.11, "asymmetry": 0.0}, "Pd1": {"Vzz_1e21_V_per_m2": -3.23, "asymmetry": 0.0, "Vzz_axis": "along c", "isotope": "105Pd", "quadrupole_coupling_size_MHz": 51.6, "highest_NQR_line_MHz": 15.5}, "Pd2": {"Vzz_1e21_V_per_m2": -8.39, "asymmetry": 0.0, "Vzz_axis": "along c", "isotope": "105Pd", "quadrupole_coupling_size_MHz": 134, "highest_NQR_line_MHz": 40.1}, "Pd3": {"Vzz_1e21_V_per_m2": -6.27, "asymmetry": 0.15, "Vzz_axis": "at right angles to c", "isotope": "105Pd", "quadrupole_coupling_size_MHz": 100, "highest_NQR_line_MHz": 29.9}, "Te": {"Vzz_1e21_V_per_m2": 6.83, "asymmetry": 0.0}}}, "ground_state": {"method": "r²SCAN", "program": "our DFT code", "energy_above_hull_meV_per_atom": 58, "magnetic_order": "ferromagnetic"}, "notes_on_the_results": {"notes": ["By Löwdin's projections, Pd1's d orbitals hold 9.36 electrons, and dxy + dx²−y² − (dxz + dyz)/2 − dz² is −0.01, with z along the axis of Vzz; Pd2's d orbitals hold 9.40 electrons, and dxy + dx²−y² − (dxz + dyz)/2 − dz² is −0.10, with z along the axis of Vzz; Pd3's d orbitals hold 9.39 electrons, and dxy + dx²−y² − (dxz + dyz)/2 − dz² is −0.04, with z along the axis of Vzz. These counts move charge from anions to cations, so they compare only between sites with like neighbours, and to about 0.03 electron. A positive imbalance makes Vzz more positive, but uneven p orbitals, which aren't counted, often outweigh it.", "The gradient at Pd1, Pd2 and Pd3 is what is left of large parts that cancel. In our repeats of gradients over 0.3 × 10²¹ V/m² that passed our other checks, our DFT code's and VASP's sizes differed by over a quarter at 3 of 36 sites of Pd and 12 of 55 of Pt.", "At Fe and Te, a coarser mesh of k-points may change the gradient by up to a quarter, or by 0.04 × 10²¹ V/m² where it is small."]}, "run_times": {"this_property": ["Our DFT code, r²SCAN single point with electric field gradients, 2 runs (8 atoms, spin-polarised): 42 s (1,536 k-points) and 79 s (3,150 k-points) on 16 vCPUs (AMD EPYC).", "Our DFT code, r²SCAN single point (8 atoms, 784 k-points, spin-polarised): 1.8 min on 4 vCPUs (AMD EPYC).", "Together these used 39 vCPU-minutes."]}}